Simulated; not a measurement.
{"formula": "Sr2CaTi3O9", "space_group": "Pm", "property": "orbital make-up of the electronic states", "method": {"name": "r²SCAN, with Löwdin's projections of the states", "program": "our DFT code", "known_error": "In our tests on 61 crystals, our DFT code and VASP agreed within 0.05 eV on a centre and 1 point on a share nine times in ten, but another choice of orbitals often changes a share by 10 to 60% of itself, and typically moves a centre by 0.1 eV, or by 0.3 for an early metal's d and 0.7 for a metal's p."}, "notes": ["Our DFT code projects the states on free atoms' orbitals, made orthogonal by Löwdin's method, and our own script averages over energy, so counts and shares are approximate.", "A shell's centre is the mean energy of the middle 80% of its filled states, over all its element's atoms, and its marks are the means around their 10% and 90% points. Its count includes its share of the bonds, so a formally empty shell has one too.", "What a shell has below the lowest energy that is counted, as in the 2s bands of N, O and F, is left out, so its count can be short.", "Energies are from the valence-band top, and states are counted down to −12 eV. A shell may have gaps between its marks, so its centre is a mean and needn't be a level. Weight in a distant band can pull a mark far out, and the centre too.", "The shares of the highest filled and the lowest empty state are means over any states that are degenerate with them. Those within 0.3 eV can differ, since a flatter band nearby can outweigh that state.", "The rest of the states lies in shells that aren't named, such as most elements' outer s, or in no orbital, as between the atoms. Most metals' empty p shells aren't projected on, so their neighbours' counts and shares take in part of that weight.", "The empty d shells of Sr and Ca are projected on for the shares, and not for the counts.", "The d shells of Sr and Ca are wide enough to take in part of the neighbours' states, so their weight in the filled states can be too high.", "The remaining notes are on the crystal's structure and ground state.", "The gap in r²SCAN is typically 20 to 30% too narrow, by our tests."], "structure": {"cell": {"a": 5.505, "b": 23.207, "c": 5.51, "beta": 90.13}, "sites": [["Sr", "1a", 0, 0, 0], ["Sr", "1a", 0.5006, 0, 0.5041], ["Sr", "2c", 0.0015, 0.334, 1.0004], ["Sr", "2c", 0.0055, 0.1672, 0.0162], ["Sr", "2c", 0.5019, 0.3328, 0.5019], ["Ca", "1b", 0.0068, 0.5, 0.0478], ["Ca", "1b", 0.4974, 0.5, 0.5475], ["Ca", "2c", 0.4984, 0.1668, 0.5335], ["Ti", "2c", 0.5025, 0.0846, 0.0165], ["Ti", "2c", 0.5023, 0.2499, 0.0145], ["Ti", "2c", 0.5066, 0.419, 0.024], ["Ti", "2c", 0.9967, 0.4186, 0.5229], ["Ti", "2c", 0.9981, 0.0841, 0.5131], ["Ti", "2c", 0.9992, 0.2502, 0.513], ["O", "1a", 0.0429, 0, 0.4892], ["O", "1a", 0.4657, 0, 0.0147], ["O", "1b", 0.5698, 0.5, 0.9794], ["O", "1b", 0.9382, 0.5, 0.4888], ["O", "2c", 0.0464, 0.3345, 0.4963], ["O", "2c", 0.2239, 0.4282, 0.7799], ["O", "2c", 0.2438, 0.0896, 0.7629], ["O", "2c", 0.2492, 0.2438, 0.7582], ["O", "2c", 0.2752, 0.2397, 0.2669], ["O", "2c", 0.2796, 0.0949, 0.2713], ["O", "2c", 0.286, 0.4298, 0.2798], ["O", "2c", 0.4621, 0.3343, 0.0109], ["O", "2c", 0.547, 0.1671, 0.9762], ["O", "2c", 0.7279, 0.4092, 0.7234], ["O", "2c", 0.7436, 0.0755, 0.7356], ["O", "2c", 0.7487, 0.2586, 0.7407], ["O", "2c", 0.7706, 0.256, 0.2371], ["O", "2c", 0.7747, 0.0789, 0.2321], ["O", "2c", 0.7823, 0.4113, 0.2224], ["O", "2c", 0.95, 0.1671, 0.5083]], "relaxed_in": "r²SCAN", "starting_structure": "a calculated one from the Alexandria database"}, "values": {"filled_shells": {"Ti 3d": {"electrons_per_atom": 2.0, "centre_eV": -3.19, "lower_mark_eV": -4.1, "upper_mark_eV": -1.5}, "O 2p": {"electrons_per_atom": 5.1, "centre_eV": -2.14, "lower_mark_eV": -3.9, "upper_mark_eV": -0.5}}, "shares_within_0.3_eV_of_the_valence_band_top_percent": {"O 2p": 96, "Sr 4d": 2, "Ca 3d": 1, "the rest": 1}, "shares_within_0.3_eV_of_the_conduction_band_bottom_percent": {"Ti 3d": 92, "O 2p": 5, "Sr 4d": 2, "Ca 3d": 1, "the rest": 1}, "shares_of_the_highest_filled_state_percent": {"O 2p": 96, "Sr 4d": 2, "Ca 3d": 1, "the rest": 1}, "shares_of_the_lowest_empty_state_percent": {"Ti 3d": 94, "Sr 4d": 3, "O 2p": 2, "Ca 3d": 1}}, "ground_state": {"method": "r²SCAN", "program": "our DFT code", "energy_above_hull_meV_per_atom": 11, "magnetic_order": "none"}, "run_times": {"this_property": ["Our DFT code, r²SCAN single point with density of states, 2 runs (60 atoms, 75 k-points, 300-point k-mesh for the density of states): 13 to 14 min each on 16 vCPUs (AMD EPYC).", "Of these, the runs added for the analysis of the shells (methods run: r²SCAN) used 3.5 vCPU-hours.", "Of these, the runs added for the analysis of the band edges (methods run: r²SCAN) used 3.8 vCPU-hours.", "A calculation may also rest on runs that weren't added for it."]}}